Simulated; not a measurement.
{"formula": "BaAg2Te2Se6", "space_group": "P-1", "property": "refractive index and optical absorption", "method": {"name": "r²SCAN+rVV10 by independent particles, moved to HSE06's gap, without excitons, local fields, phonons or spin–orbit coupling", "program": "dft", "known_error": "In our tests on 54 crystals with direct gaps over 1.2 eV, it missed the refractive index measured below the gap by 3% on average, while Abbe numbers were about a quarter too high, and absorption near the edge was often only half the measured."}, "notes": ["Local fields, which are strong in a molecule or a molecular ion, would lower the index most along its bonds, and can halve the birefringence. If p, d or f levels of Te form a band edge, spin–orbit coupling mixes them, which can brighten a weak or forbidden transition, though not one that parity forbids, and can shrink the spread between polarisations.", "The onsets share the error of HSE06's gap. In our tests on 80 compounds of Cu or Ag, HSE06 missed the measured gap by 0.35 eV on average, and was usually too narrow.", "Coordinates of k are in the reciprocal axes of the conventional cell.", "The remaining notes are on the crystal's structure and ground state.", "r²SCAN+rVV10 puts Cu's and Ag's filled d levels too high, so such a compound's gap is typically 0.6 to 1.1 eV too narrow, and can close."], "caution": "Some of these results are doubtful; see the notes after them.", "structure": {"cell": {"a": 6.883, "b": 7.125, "c": 7.34, "alpha": 63.59, "beta": 79.54, "gamma": 68.34}, "sites": [["Ag", "2i", 0.4915, 0.867, 0.3003], ["Ba", "1a", 0, 0, 0], ["Te", "2i", 0.0334, 0.656, 0.6627], ["Se", "2i", 0.2503, 0.5563, 0.3737], ["Se", "2i", 0.2654, 0.921, 0.6145], ["Se", "2i", 0.2863, 0.2921, 0.9619]], "relaxed_in": "r²SCAN+rVV10", "starting_structure": "a calculated one from the Alexandria database"}, "values": {"refractive_index_at_long_wavelengths": 4.04, "electronic_permittivity": 16.3, "refractive_index_at_589_nm": 4.79, "refractive_index_at_589_nm_by_polarisation": {"at 16° from b": 4.57, "nearly perpendicular to the bc plane": 4.79, "at 41° from c": 5.1}, "birefringence_at_long_wavelengths": 0.917, "birefringence_at_589_nm": 0.533, "abbe_number": null, "onset_of_direct_absorption_at_1_per_μm_eV": 1.51, "onset_above_band_gap_eV": 0.44, "onset_of_direct_absorption_at_10_per_μm_eV": 1.62, "direct_absorption_at_589_nm_per_μm": 58, "efficiency_of_an_ideal_solar_cell_0.5_μm_thick_by_direct_absorption_percent": 20.6}, "ground_state": {"method": "r²SCAN+rVV10", "program": "dft", "energy_above_hull_meV_per_atom": 73, "magnetic_order": "none"}, "notes_on_the_results": {"notes": ["Every transition is moved up by 0.47 eV, which makes the least direct gap 1.44 eV, as in HSE06. The band gap in HSE06 is 1.07 eV, and without phonons nothing is absorbed between the two.", "The transition across r²SCAN+rVV10's least direct gap, at the zone-boundary point k = (0.5, 0, 0.5), is weak: its Kane energy 2|p|²/m is 0.37 eV, as a mean over polarisations. The first transition at that point whose mean Kane energy is 1 eV or more lies 1.01 eV higher.", "Some polarisation reaches 1 per μm at 1.48 eV, and at 1.59 eV all of them do, a spread of 0.11 eV. The first polarisation lies at 10° from b and the last at 37° from c, 88° apart.", "Up to 8 eV, the mean ε₂, smoothed by 0.1 eV, has peaks of 28 at 2.0 eV and 6.1 at 7.4 eV.", "Light of 589 nm lies above the direct gap, so the index there is the real part of a complex one, which we haven't tested and which can change fast with the wavelength. The mean index doesn't rise from 656 nm to 486, where it is 6.13 and 3.75, so it has no Abbe number.", "Sunlight (AM1.5G) offers 44.8 mA/cm² above the band gap of 1.07 eV, of which a film 500 nm thick on a mirror, with no reflection at its front, absorbs 29.2 by direct transitions. With only the radiative loss of a perfect absorber with that gap, a film's efficiency would be 20.6%. With so indirect a gap a real film also absorbs with a phonon's help, as silicon does, and could be far more efficient.", "Spin–orbit coupling, which is left out, narrows the least direct gap by 0.08 eV, and may move the onsets by as much."]}, "run_times": {"this_property": ["HSE06 single point with band energies (11 atoms, 4×4×4 k-mesh, bands at 9 k-points): 27 s on 32 vCPUs (AMD EPYC).", "HSE06 single point (11 atoms, 4×4×4 k-mesh): 24 s on 32 vCPUs (AMD EPYC).", "r²SCAN+rVV10 single point with independent-particle optics (11 atoms, 5×5×5 k-mesh, 147 bands, k·p interpolation between the k-points): 44 s on 16 vCPUs (AMD EPYC).", "r²SCAN+rVV10 single point with independent-particle optics (11 atoms, 5×5×5 k-mesh, 1 k-point for the optics, 23 empty bands): 24 s on 16 vCPUs (AMD EPYC).", "Together these used 45 vCPU-minutes."]}}